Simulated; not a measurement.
{"formula": "ZrBr2Cl2", "space_group": "P2/c", "property": "refractive index and optical absorption", "method": {"name": "r²SCAN+rVV10 by independent particles, moved to HSE06's gap, without excitons, local fields, phonons or spin–orbit coupling", "program": "dft", "known_error": "In our tests on 54 crystals with direct gaps over 1.2 eV, it missed the refractive index measured below the gap by 3% on average, while Abbe numbers were about a quarter too high, and absorption near the edge was often only half the measured."}, "notes": ["Local fields would lower the index and the absorption most for light polarised perpendicular to its chains.", "The onsets rest on HSE06's gap, which is too narrow in such halides, and leave out excitons, which lower a real edge and so take back part of that error. In our tests on five, that gap lay from 1.5 eV under the measured edge of absorption to 0.3 above it.", "The remaining notes are on the crystal's structure and ground state.", "The gap of a halide in r²SCAN+rVV10 is typically 25 to 35% too narrow, by our tests."], "values": {"refractive_index_at_long_wavelengths": 1.99, "electronic_permittivity": 3.94, "refractive_index_at_589_nm": 2.06, "refractive_index_at_589_nm_by_polarisation": {"at 34° from c": 1.95, "along b": 2.08, "at 48° from a": 2.16}, "birefringence_at_long_wavelengths": 0.174, "birefringence_at_589_nm": 0.216, "abbe_number": 17, "onset_of_direct_absorption_at_1_per_μm_eV": 4.09, "onset_above_band_gap_eV": 0.05, "onset_of_direct_absorption_at_10_per_μm_eV": 4.2, "direct_absorption_at_589_nm_per_μm": 0, "efficiency_of_an_ideal_solar_cell_0.5_μm_thick_by_direct_absorption_percent": 0.0}, "structure": {"cell": {"a": 6.32, "b": 7.918, "c": 6.214, "beta": 104.38}, "sites": [["Zr", "2e", 0, 0.1555, 0.25], ["Br", "4g", 0.2635, 0.3573, 0.4759], ["Cl", "4g", 0.2255, 0.0998, 0.9794]], "relaxed_in": "r²SCAN+rVV10", "starting_structure": "a calculated one, made by putting other elements into a structure from the Materials Project or the Crystallography Open Database and relaxing it with the learned potential PET-OMat"}, "ground_state": {"method": "r²SCAN+rVV10", "program": "dft", "energy_above_hull_meV_per_atom": 0, "magnetic_order": "none"}, "notes_on_the_results": {"notes": ["Every transition is moved up by 0.73 eV, which makes the least direct gap 4.04 eV, as in HSE06. That is also its band gap.", "The transition across r²SCAN+rVV10's least direct gap, at Γ, is forbidden or nearly so: its Kane energy 2|p|²/m is under 0.01 eV. The first transition at that point whose mean Kane energy is 1 eV or more lies 0.52 eV higher.", "The polarisations' onsets lie close together: their spread, from where one reaches 1 per μm to where all do, is 0.07 eV.", "Up to 11 eV, the mean ε₂, smoothed by 0.1 eV, has peaks of 6.7 at 4.7 eV, 4.8 at 7.8 eV and 3.5 at 9.7 eV."]}, "run_times": {"this_property": ["HSE06 single point with band energies (10 atoms, 20 k-points, bands at 11 k-points): 16 s on 16 vCPUs (Intel Xeon).", "r²SCAN+rVV10 single point with independent-particle optics (10 atoms, 60 k-points, 104 bands, k·p interpolation between the k-points): 87 s on 4 vCPUs (Intel Xeon).", "r²SCAN+rVV10 single point with independent-particle optics (10 atoms, 60 k-points, 1 k-point for the optics, 33 empty bands): 17 s on 4 vCPUs (AMD EPYC).", "Together these used 11 vCPU-minutes."]}}